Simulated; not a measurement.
{"fragment": "CH3CO", "formula": "C2H3O", "covered_by": "Zn*, 16 in the cell, or 15.5 a nm²", "face": "Ir(111)", "about": "Part of a network of reactions for the thermal atomic layer deposition of Ir on itself. The slab was cut from the crystal at rev-vdW-DF2's lattice (a = 3.859 Å), and is 11.1 Å thick, with its lowest 67% of atoms held. In rev-vdW-DF2's tests of this slab with Cl, CO and an adatom, a finer k-mesh than the energies' moved an energy of adsorption by up to 0.02 eV (1.0%), a wider cell (where the site was the same) by 0.05 eV (2.3%), and more held layers by 0.06 eV (2.9%), where the percentages are of those energies' mean size.", "method": "Plane-wave PAW DFT in our DFT code. rev-vdW-DF2 made the structures and vibrations, from starts that learned potentials proposed, and r²SCAN+rVV10, optB88-vdW and RPBE are single points on those structures. optB88-vdW is close kin to rev-vdW-DF2, so their agreement shows little. RPBE has no dispersion, so it binds large fragments too weakly, to the slab and to each other. A star marks what is adsorbed. Energies are electronic, with no zero-point energy unless they say so. PET-MAD ran with D3 dispersion. The slab is Ir96, with its lowest 64 atoms held, in a cell of 1.03 nm² by 32.5 Å, with a dipole correction. Its k-mesh is 2×2 shifted for structures and 3×3 shifted for energies, which are extrapolated from a Gaussian smearing of 0.2 eV. Each energy had a search for lower electronic states. rev-vdW-DF2's also tested for a magnet, and the other methods have spin only where it found one. In a bond or a structure the slab's atoms are marked (s) and the layer's (l), and z is from the slab's highest atom under the layer alone. Atoms count as bonded within 1.22 times the sum of their covalent radii plus 0.1 Å, and hollows of different stacking aren't told apart. Wavenumbers are with the slab held still, so by the reduced mass the stretch of a bond to one of its atoms is too low, by up to about half where that atom is much the lighter. The layer is held still too, so the stretch of a heavy atom's bond to one of its light atoms can be several times too low. The layer serves as the surface. Its atoms stay near their places in the lowest arrangement found in which all touch the slab, and none of the slab's moves by over about 1.8 Å. Each energy is taken against that layer alone. Whatever the equation names is added to the whole layer. Whether such a layer would form, or last at a process's temperature, isn't tested here.", "the_layer_alone_in_rev-vdW-DF2": {"copies_by_their_bonds": {"Zn to 3 Ir": 16}, "contacts_of_bonding_length_between_copies": {"Zn–Zn": 48}}, "known_errors": ["Against 9 binding energies of H, O and small molecules on Ru, Rh and Ir, derived from measurements, the mean absolute error was 0.33 eV (29% of the mean size) in rev-vdW-DF2, 0.49 (43%) in r²SCAN+rVV10, 0.33 (29%) in optB88-vdW and 0.29 (25%) in RPBE. In rev-vdW-DF2, all of them were too strong. RPBE's error is mostly that of NH₃ and two alkanes, which it binds too weakly or not at all. In rev-vdW-DF2, 7 differences between them of over 0.2 eV (0.61 on average) were 25% off, and 100% had the right sign. So rev-vdW-DF2 missed our pass mark (0.2 eV and 25%, with differences under 50% off and 85% right in sign). Trends between faces are barely tested. No measured case had a halogen, a precursor or a large ligand, or was on Mo or a compound.", "That check is of clean faces. Among spectators only two values were checked, water's binding among O on Ru and CO's barrier to burning among O on Rh (with 0.44 of a layer, against the measured 0.5), and the mean absolute error was 0.18 eV (20% of the mean size) in rev-vdW-DF2, 0.33 (37%) in r²SCAN+rVV10, 0.18 (21%) in optB88-vdW and 0.27 (30%) in RPBE. These are too few for a pass.", "A lower arrangement may exist. A fragment that is no step's reactant has seldom had such a start.", "Of 161 random states and tops on covered faces, a search twice as long from another seed found one lower by over 0.1 eV for 29 (18%), by 1.12 eV at most, and only a higher one for 25. It found one for 1 of the 2 that had none.", "In 14 random cases with no spin in the narrower cells, VASP's r²SCAN+rVV10 gave the saddles' heights over their two ends within 0.008 eV of this program's on average (1.0% of their mean size), and 0.04 eV at worst."], "search": "The learned potential PET-MAD relaxed 112 starts, and then 64 changes to the lowest. Another learned potential relaxed the lowest again, with more starts. DFT relaxed 5 of the proposed structures.", "reaction": "2 CH4(g) + H2O(g) → CH3CO* + 3.5 H2(g)", "its_energy_eV": {"covered": {"rev-vdW-DF2": 2.8, "r²SCAN+rVV10": 2.93, "optB88-vdW": 2.68, "RPBE": 3.64, "range": "0.96 eV, 32% of their mean size (0.25 eV without RPBE)", "signs": "agree"}, "clean": {"rev-vdW-DF2": 1.29, "r²SCAN+rVV10": 1.37, "optB88-vdW": 1.23, "RPBE": 2.22}}, "rise_from_the_clean_face_eV": {"rev-vdW-DF2": 1.51, "r²SCAN+rVV10": 1.56, "optB88-vdW": 1.45, "RPBE": 1.42, "range": "0.14 eV, 9% of their mean size (0.11 eV without RPBE)", "signs": "agree"}, "in_rev-vdW-DF2": {"bonded": "C to 1 Zn; O to 1 Zn", "bonded_on_the_clean_face": "C to 1 Ir; O to 1 Ir", "bonds_to_the_slab_Å": {"C5–Zn(l)": [2.04], "O6–Zn(l)": [2.13]}, "own_bonds_Å": {"C1–H2": 1.1, "C1–H3": 1.1, "C1–H4": 1.1, "C1–C5": 1.5, "C5–O6": 1.25}, "bader_charge_e": -0.43, "bader_charges_e": {"C1": -0.01, "H2": 0.04, "H3": 0.03, "H4": 0.04, "C5": 0.6, "O6": -1.13}, "work_function_eV": {"the_layer_alone": 4.69, "with_it": 4.33}, "wavenumbers_cm-1": "61 94 117 139 222 269 370 574 906 924 1098 1313 1386 1397 1487 2930 2988 3023", "structure_Å": "C1 0.00 0.00 5.37; H2 -0.70 -0.85 5.35; H3 0.66 -0.06 6.25; H4 -0.62 0.91 5.42; C5 0.77 0.03 4.09; O6 2.02 0.04 4.15; Zn(l) -0.07 0.05 2.23; Zn(l) 2.86 0.04 2.20"}, "run_times": ["a search for a fragment's layers with the learned potential PET-MAD (118 atoms): 1,803 s on 16 vCPUs (AMD EPYC).", "anneals by molecular dynamics, and relaxations with a learned potential, and not DFT (112 atoms): 116 s on one shared H100.", "relaxations with a learned potential, and not DFT, 2 runs (112 to 118 atoms): 1 to 22 s each on one shared H100.", "rev-vdW-DF2 relaxation of a slab in our DFT code, 7 runs (112 to 118 atoms): 71 to 785 s each on 16 vCPUs (AMD EPYC, Intel Xeon).", "rev-vdW-DF2 single point on a slab in our DFT code, with a search for lower electronic states, 3 runs (112 atoms): 99 to 767 s each on 16 vCPUs (AMD EPYC, Intel Xeon).", "a search for a fragment's poses with the learned potential PET-MAD (118 atoms): 802 s on 16 vCPUs (Intel Xeon).", "r²SCAN+rVV10 single point on a slab in our DFT code, with a search for lower electronic states, 2 runs (112 to 118 atoms): 488 to 733 s each on 16 vCPUs (AMD EPYC, Intel Xeon).", "optB88-vdW single point on a slab in our DFT code, with a search for lower electronic states, 2 runs (112 to 118 atoms): 145 to 183 s each on 16 vCPUs (Intel Xeon).", "RPBE single point on a slab in our DFT code, with a search for lower electronic states, 2 runs (112 to 118 atoms): 91 to 98 s each on 16 vCPUs (AMD EPYC, Intel Xeon).", "a run of our DFT code that needed more memory (118 atoms): 926 s on 16 vCPUs (AMD EPYC).", "rev-vdW-DF2 single point on a slab in our DFT code, with a search for lower electronic states (118 atoms): 1,329 s on 32 vCPUs (Intel Xeon).", "rev-vdW-DF2 force constants of an adsorbate by finite differences in our DFT code (118 atoms): 2,010 s on 16 vCPUs (AMD EPYC)."]}